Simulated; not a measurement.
{"formula": "C13H16AgClN2", "space_group": "P-1", "property": "refractive index and optical absorption", "method": {"name": "r²SCAN+rVV10 by independent particles, moved to HSE06's gap, without excitons, local fields, phonons or spin–orbit coupling", "program": "dft", "known_error": "In our tests on three crystals of molecules or rare-gas atoms the refractive index was 6 to 9% too high, partly because their relaxed cells are denser than the measured ones."}, "notes": ["Local fields, which are strong in a molecule or a molecular ion, would lower the index most along its bonds, and can halve the birefringence.", "The onsets rest on HSE06's gap, which is too narrow in such crystals, and leave out excitons, which lower a real edge and so take back much of that error, or reverse it. In our two tests, that gap lay 0.3 and 0.4 eV above the measured edge of absorption.", "Coordinates of k are in the reciprocal axes of the conventional cell.", "The remaining notes are on the crystal's structure and ground state.", "r²SCAN+rVV10 puts Cu's and Ag's filled d levels too high, so such a compound's gap is typically 0.6 to 1.1 eV too narrow, and can close."], "values": {"refractive_index_at_long_wavelengths": 1.75, "electronic_permittivity": 3.05, "refractive_index_at_589_nm": 1.78, "refractive_index_at_589_nm_by_polarisation": {"at 18° from b": 1.68, "at 46° from a": 1.8, "at 39° from c": 1.87}, "birefringence_at_long_wavelengths": 0.175, "birefringence_at_589_nm": 0.194, "abbe_number": 28, "onset_of_direct_absorption_at_1_per_μm_eV": 4.67, "onset_above_band_gap_eV": 0.05, "onset_of_direct_absorption_at_10_per_μm_eV": 5.07, "direct_absorption_at_589_nm_per_μm": 0, "efficiency_of_an_ideal_solar_cell_0.5_μm_thick_by_direct_absorption_percent": 0.0}, "structure": {"cell": {"a": 7.978, "b": 9.169, "c": 10.015, "alpha": 83.38, "beta": 72.51, "gamma": 67.33}, "sites": [["Ag", "2i", 0.2437, 0.0909, 0.1026], ["C", "2i", 0.0033, 0.2854, 0.1861], ["C", "2i", 0.0099, 0.1301, 0.6479], ["C", "2i", 0.0229, 0.2691, 0.4298], ["C", "2i", 0.0746, 0.8, 0.4585], ["C", "2i", 0.1188, 0.6296, 0.0226], ["C", "2i", 0.2302, 0.5298, 0.6618], ["C", "2i", 0.1885, 0.1236, 0.643], ["C", "2i", 0.1992, 0.2723, 0.4242], ["C", "2i", 0.2701, 0.5022, 0.7868], ["C", "2i", 0.2653, 0.8003, 0.45], ["C", "2i", 0.2808, 0.0408, 0.7549], ["C", "2i", 0.2806, 0.195, 0.5303], ["C", "2i", 0.2941, 0.362, 0.313], ["N", "2i", 0.0626, 0.6592, 0.6802], ["N", "2i", 0.1257, 0.616, 0.8775], ["H", "2i", -0.0283, 0.6846, 0.0831], ["H", "2i", 0.0653, 0.9237, 0.2649], ["H", "2i", 0.1804, 0.5114, 0.0629], ["H", "2i", 0.1828, 0.0069, 0.8428], ["H", "2i", 0.2884, 0.8997, 0.3868], ["H", "2i", 0.1972, 0.4841, 0.3068], ["H", "2i", 0.3022, 0.4693, 0.5631], ["H", "2i", 0.1987, 0.7004, 1.0301], ["H", "2i", 0.2795, 0.8085, 0.5536], ["H", "2i", 0.4024, 0.933, 0.715], ["H", "2i", 0.3778, 0.6921, 0.4], ["H", "2i", 0.3423, 0.3095, 0.209], ["H", "2i", 0.3833, 0.411, 0.8206], ["H", "2i", 0.3359, 0.1141, 0.7947], ["H", "2i", 0.4189, 0.1929, 0.5265], ["H", "2i", 0.4182, 0.3649, 0.336], ["Cl", "2i", 0.4489, 0.8195, 0.0475]], "relaxed_in": "r²SCAN+rVV10", "starting_structure": "a measured one from the Crystallography Open Database"}, "ground_state": {"method": "r²SCAN+rVV10", "program": "dft", "energy_above_hull_meV_per_atom": 175, "magnetic_order": "none"}, "notes_on_the_results": {"notes": ["Every transition is moved up by 0.98 eV, which makes the least direct gap 4.67 eV, as in HSE06. The band gap in HSE06 is 4.63 eV, and without phonons nothing is absorbed between the two.", "The transition across r²SCAN+rVV10's least direct gap, at the zone-boundary point k = (0.5, 0, 0.5), is forbidden or nearly so: its Kane energy 2|p|²/m is under 0.01 eV. The first transition at that point whose mean Kane energy is 1 eV or more lies 0.82 eV higher.", "Some polarisation reaches 1 per μm at 4.67 eV, and at 5.08 eV all of them do, a spread of 0.41 eV. The first polarisation lies at 22° from a and the last at 40° from b, 59° apart. In between, the strongest absorption falls back to 2.0 per μm, at 5.00 eV.", "Up to 12 eV, the mean ε₂, smoothed by 0.1 eV, has peaks of 5.0 at 5.9 eV, 1.9 at 8.0 eV and 1.7 at 9.3 eV."]}, "run_times": {"this_property": ["HSE06 single point with band energies (66 atoms, 12 k-points, bands at 9 k-points): 66 s on 32 vCPUs (Intel Xeon).", "r²SCAN+rVV10 single point with independent-particle optics (66 atoms, 36 k-points, 262 bands, k·p interpolation between the k-points): 54 s on 16 vCPUs (AMD EPYC).", "r²SCAN+rVV10 single point with independent-particle optics (66 atoms, 36 k-points, 1 k-point for the optics, 99 empty bands): 41 s on 16 vCPUs (AMD EPYC).", "Together these used 61 vCPU-minutes."]}}